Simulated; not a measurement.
{"formula": "CuInMo2O8", "space_group": "C2/c", "property": "phonon spectrum", "method": {"name": "harmonic phonons by finite displacements in r²SCAN", "program": "The DFT code for the forces and phonopy 4.13 for the interpolation, with our own scripts for the force constants and sums", "known_error": "In our tests of r²SCAN on insulators without moments, the highest optical frequency at Γ, without any longitudinal shift, was typically 1.3% from the measured one (91 crystals) and the entropy at 298 K 1.2% (62), with nine in ten within about 6 and 4%, but one soft polar mode was 30% too low."}, "notes": ["The force constants are from frozen waves at 6 distinct wavevectors, on a superlattice that is at least 9 Å across.", "The LO–TO splitting is from Born charges and ε∞ found by perturbation theory with r²SCAN.", "On a superlattice under 10 Å across the displacements may be off by 5% or more, since it has few of the long waves on which they rest.", "The sums over the modes are given whether or not the crystal survives to each temperature, and leave out anharmonicity and thermal expansion.", "An instability between the calculated wavevectors could be missed, as could a weak one to a uniform strain.", "The Debye temperature is that of a Debye spectrum with the same mean frequency, and can lie far from the usual one, which rests on the sound waves.", "The dispersion's lines are in the reciprocal axes of the conventional cell, and run from Γ up to the wave that doubles the primitive cell. A point with * is interpolated, which is least sure for the lowest branches, and can make a real mode imaginary. At ζ = 0 the longitudinal modes have their shift for that direction. On a superlattice under 10 Å across, a low mode with * can be off by half or more, as one was in our test of HfVGe.", "Wavevectors q are in the reciprocal axes of the conventional cell. After ≡ comes the shortest equivalent one.", "The remaining notes are on the crystal's structure and ground state.", "r²SCAN puts Cu's and Ag's filled d levels too high, so such a compound's gap is typically 0.8 to 1.5 eV too narrow, and can close."], "structure": {"cell": {"a": 9.552, "b": 11.612, "c": 4.94, "beta": 91.05}, "sites": [["Cu", "4e", 0, 0.1559, 0.25], ["In", "4e", 0, 0.6571, 0.25], ["Mo", "8f", 0.2398, 0.0915, 0.7515], ["O", "8f", 0.1175, 0.1883, 0.5927], ["O", "8f", 0.1299, 0.3152, 0.1018], ["O", "8f", 0.1456, 0.4489, 0.5556], ["O", "8f", 0.1397, 0.0518, 0.0567]], "relaxed_in": "r²SCAN", "starting_structure": "a measured one from the Crystallography Open Database"}, "values": {"has_imaginary_modes": false, "highest_frequency_cm-1": 859, "optical_frequencies_at_gamma_cm-1": [71, 86, 98, 112, 118, 119, 122, 133, 135, 139, 139, 161, 168, 170, 171, 173, 181, 194, 196, 204, 218, 221, 245, 249, 250, 256, 262, 275, 276, 297, 298, 305, 307, 314, 323, 342, 347, 349, 358, 373, 388, 390, 413, 419, 423, 439, 440, 464, 468, 496, 496, 511, 513, 564, 598, 623, 644, 647, 654, 665, 684, 731, 732, 746, 781, 782, 782, 826, 837], "frequencies_at_zone_boundary_cm-1": {"q = (1, 0, 0) ≡ (0, 1, 0)": [44, 62, 76, 82, 83, 91, 110, 111, 112, 122, 142, 146, 148, 156, 156, 156, 163, 164, 173, 188, 188, 198, 199, 206, 220, 237, 256, 259, 262, 270, 277, 277, 295, 296, 296, 300, 316, 327, 346, 354, 355, 370, 374, 383, 399, 413, 415, 419, 422, 437, 444, 475, 481, 517, 518, 520, 570, 602, 643, 653, 656, 658, 686, 697, 721, 729, 737, 764, 775, 790, 843, 859], "q = (1/2, 1/2, 0)": [52, 56, 65, 69, 99, 101, 102, 106, 113, 122, 130, 133, 148, 155, 160, 167, 168, 172, 176, 180, 181, 190, 209, 210, 224, 234, 252, 257, 271, 271, 280, 287, 288, 293, 298, 303, 316, 319, 338, 339, 364, 372, 378, 385, 388, 409, 422, 430, 436, 438, 458, 463, 495, 497, 515, 519, 587, 588, 640, 649, 658, 663, 663, 684, 721, 728, 765, 770, 789, 802, 837, 845], "q = (1/2, 1/2, 1/2)": [72, 88, 92, 101, 106, 109, 112, 116, 118, 123, 124, 124, 134, 143, 163, 164, 178, 186, 192, 204, 210, 212, 212, 214, 218, 221, 238, 243, 273, 276, 286, 289, 293, 301, 305, 310, 326, 330, 333, 336, 344, 351, 374, 377, 404, 405, 408, 419, 434, 440, 455, 457, 507, 512, 513, 514, 602, 606, 645, 652, 665, 668, 684, 698, 718, 721, 770, 772, 777, 797, 818, 827], "q = (1, 0, 1/2)": [75, 75, 94, 94, 99, 99, 118, 118, 125, 125, 133, 133, 154, 154, 159, 159, 171, 171, 197, 197, 212, 212, 217, 217, 220, 220, 237, 237, 276, 276, 291, 291, 296, 296, 301, 301, 322, 322, 338, 338, 359, 359, 374, 374, 415, 415, 418, 418, 424, 424, 447, 447, 502, 502, 519, 519, 617, 617, 641, 641, 664, 664, 674, 674, 734, 734, 753, 753, 792, 792, 830, 830], "q = (0, 0, 1/2)": [86, 86, 98, 98, 108, 108, 108, 108, 112, 112, 130, 130, 138, 138, 148, 148, 192, 192, 195, 195, 213, 213, 214, 214, 229, 229, 236, 236, 278, 278, 297, 297, 298, 298, 305, 305, 320, 320, 337, 337, 346, 346, 363, 363, 395, 395, 422, 422, 443, 443, 466, 466, 505, 505, 517, 517, 607, 607, 639, 639, 669, 669, 691, 691, 744, 744, 755, 755, 790, 790, 816, 816]}, "dispersion_cm-1": {"(ζ, 0, 0)": {"ζ = 0": [0, 0, 0, 71, 86, 97, 112, 118, 119, 122, 135, 135, 139, 153, 162, 168, 171, 173, 177, 181, 194, 196, 207, 218, 226, 245, 249, 250, 261, 262, 276, 282, 297, 298, 306, 307, 314, 323, 342, 347, 349, 358, 373, 388, 390, 413, 419, 423, 439, 444, 464, 468, 496, 496, 512, 513, 574, 598, 623, 644, 647, 658, 665, 684, 731, 746, 773, 781, 782, 818, 826, 837], "ζ = 1/2*": [36, 54, 70, 71, 95, 101, 101, 108, 113, 120, 131, 138, 147, 155, 158, 160, 171, 174, 176, 178, 187, 191, 205, 214, 221, 241, 249, 260, 262, 278, 279, 287, 290, 290, 300, 301, 304, 336, 341, 343, 358, 366, 367, 393, 394, 416, 419, 424, 428, 441, 455, 468, 488, 503, 515, 519, 582, 595, 632, 651, 662, 662, 671, 673, 726, 730, 762, 768, 792, 802, 835, 849], "ζ = 1": [44, 62, 76, 82, 83, 91, 110, 111, 112, 122, 142, 146, 148, 156, 156, 156, 163, 164, 173, 188, 188, 198, 199, 206, 220, 237, 256, 259, 262, 270, 277, 277, 295, 296, 296, 300, 316, 327, 346, 354, 355, 370, 374, 383, 399, 413, 415, 419, 422, 437, 444, 475, 481, 517, 518, 520, 570, 602, 643, 653, 656, 658, 686, 697, 721, 729, 737, 764, 775, 790, 843, 859]}, "(0, ζ, 0)": {"ζ = 0": [0, 0, 0, 71, 86, 97, 112, 118, 119, 122, 133, 136, 139, 139, 161, 170, 171, 173, 179, 181, 194, 196, 204, 218, 221, 245, 249, 250, 256, 267, 275, 276, 297, 301, 305, 307, 314, 323, 343, 347, 349, 368, 373, 388, 390, 413, 419, 436, 439, 440, 464, 470, 496, 511, 513, 516, 564, 598, 644, 647, 654, 654, 684, 712, 731, 732, 746, 781, 782, 791, 826, 837], "ζ = 1/2*": [26, 43, 63, 81, 85, 90, 108, 116, 118, 126, 130, 142, 142, 153, 161, 165, 167, 169, 175, 181, 188, 197, 207, 209, 220, 240, 253, 255, 264, 265, 273, 283, 289, 298, 300, 311, 321, 324, 326, 350, 355, 373, 380, 381, 396, 397, 428, 429, 435, 438, 450, 473, 488, 515, 516, 517, 567, 599, 644, 650, 654, 656, 684, 708, 725, 725, 744, 771, 784, 787, 838, 847], "ζ = 1": [44, 62, 76, 82, 83, 91, 110, 111, 112, 122, 142, 146, 148, 156, 156, 156, 163, 164, 173, 188, 188, 198, 199, 206, 220, 237, 256, 259, 262, 270, 277, 277, 295, 296, 296, 300, 316, 327, 346, 354, 355, 370, 374, 383, 399, 413, 415, 419, 422, 437, 444, 475, 481, 517, 518, 520, 570, 602, 643, 653, 656, 658, 686, 697, 721, 729, 737, 764, 775, 790, 843, 859]}, "(0, 0, ζ)": {"ζ = 0": [0, 0, 0, 71, 86, 97, 112, 118, 119, 122, 134, 135, 139, 140, 161, 168, 171, 173, 173, 181, 194, 196, 205, 218, 230, 245, 249, 250, 260, 262, 276, 292, 297, 298, 307, 314, 322, 336, 342, 347, 349, 358, 373, 388, 390, 413, 419, 423, 439, 441, 464, 468, 496, 496, 513, 524, 598, 623, 635, 644, 647, 665, 670, 684, 731, 746, 758, 781, 782, 784, 826, 837], "ζ = 1/4*": [53, 55, 83, 84, 94, 103, 108, 113, 121, 122, 129, 129, 140, 142, 155, 155, 161, 181, 190, 192, 200, 207, 210, 212, 232, 235, 249, 253, 274, 277, 279, 287, 290, 297, 312, 322, 324, 326, 330, 346, 353, 356, 369, 372, 390, 402, 406, 431, 437, 451, 456, 472, 496, 505, 512, 522, 608, 613, 628, 648, 657, 669, 678, 689, 726, 749, 755, 775, 783, 793, 819, 827], "ζ = 1/2": [86, 86, 98, 98, 108, 108, 108, 108, 112, 112, 130, 130, 138, 138, 148, 148, 192, 192, 195, 195, 213, 213, 214, 214, 229, 229, 236, 236, 278, 278, 297, 297, 298, 298, 305, 305, 320, 320, 337, 337, 346, 346, 363, 363, 395, 395, 422, 422, 443, 443, 466, 466, 505, 505, 517, 517, 607, 607, 639, 639, 669, 669, 691, 691, 744, 744, 755, 755, 790, 790, 816, 816]}}, "density_of_states": {"bin_width_cm-1": 50, "percent_of_modes": [1, 6, 12, 10, 9, 9, 9, 7, 7, 4, 4, 1, 4, 6, 3, 5, 3, 0]}, "mean_frequency_cm-1": 365, "mean_frequency_by_element_cm-1": {"Cu": 135, "In": 161, "Mo": 268, "O": 444}, "debye_temperature_of_the_mean_frequency_K": 701, "widest_gap_cm-1": 39, "branch_groups": [{"branches": 52, "range_cm-1": [0, 475], "kinetic_energy_percent": {"O": 57, "Mo": 20, "Cu": 12, "In": 11}}, {"branches": 4, "range_cm-1": [481, 525], "kinetic_energy_percent": {"O": 94}}, {"branches": 16, "range_cm-1": [564, 859], "kinetic_energy_percent": {"O": 90}}], "zero_point_energy_meV_per_atom": 68.0, "vibrational_free_energy_meV_per_atom": {"50 K": 68, "100 K": 66, "200 K": 57, "298 K": 40, "600 K": -47, "1000 K": -217}, "vibrational_entropy_J_per_K_mol_atoms": {"50 K": 1.3, "100 K": 5.0, "200 K": 12.9, "298 K": 19.7, "600 K": 34.6, "1000 K": 46.6}, "isochoric_heat_capacity_J_per_K_mol_atoms": {"50 K": 3.0, "100 K": 8.0, "200 K": 15.1, "298 K": 18.9, "600 K": 23.0, "1000 K": 24.2}, "isochoric_specific_heat_at_298_K_J_per_g_K": 0.454, "mean_on_site_force_constant_N_per_m": {"Cu": 79, "In": 232, "Mo": 632, "O": 225}, "rms_displacement_along_one_axis_at_298_K_Å": {"Cu": 0.098, "In": 0.074, "Mo": 0.067, "O": 0.086}, "rms_displacement_along_one_axis_at_0_K_Å": {"Cu": 0.047, "In": 0.034, "Mo": 0.033, "O": 0.056}, "rms_displacement_by_axis_at_298_K_Å": {"Cu": {"a": 0.096, "b": 0.112, "c": 0.082}, "In": {"a": 0.069, "b": 0.078, "c": 0.075}, "Mo": {"a": 0.073, "b": 0.068, "c": 0.06}, "O": {"a": 0.085, "b": 0.088, "c": 0.083}}}, "ground_state": {"method": "r²SCAN", "program": "dft", "energy_above_hull_meV_per_atom": 0, "magnetic_order": "none"}, "notes_on_the_results": {"notes": ["The optical frequencies at Γ are without the shift of the longitudinal modes, which takes none above the highest.", "The zone's boundary is listed only where a wave doubles the cell. The softest mode there has 45% of its kinetic energy on Mo, 28% on In, 14% on Cu and 13% on O."]}, "run_times": {"this_property": ["r²SCAN single point, 168 runs: from 25 s (24 atoms, 240 k-points) to 2.6 min (48 atoms, 120 k-points) on 16 vCPUs, summing to 4.5 h.", "r²SCAN DFPT permittivity and Born charges with their ground state (24 atoms, 144 k-points, further k-points of its own for the field's response): 2.5 min on 16 vCPUs (AMD EPYC).", "phonopy, phonon spectrum and thermal properties from given force constants (24 atoms): 20 s on 4 vCPUs (Intel Xeon).", "phonopy, phonon density of states from given force constants (24 atoms): 7 s on 4 vCPUs (Intel Xeon).", "phonopy, phonon dispersion from given force constants (24 atoms): 2 s on 4 vCPUs (Intel Xeon).", "Together these used 72 vCPU-hours."]}}